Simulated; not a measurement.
{"formula": "CaZn(AsO4)F", "space_group": "C2/c", "property": "relaxed structure and formation energy", "method": {"name": "r²SCAN", "program": "dft", "known_error": "On oxides and halides in our tests, it missed measured formation enthalpies by 0.07 eV per atom and volumes by 1% on average. Its competing phases and elements may have used any of our builds. Put on one zero, their energies agreed within 0.13 meV per atom in nine of ten, but about one magnetic run in fifty ended in another state."}, "notes": ["A learned potential took the relaxation's first steps, and DFT finished it. No distortion of lower symmetry was looked for, except any that an order of spins or orbitals brings, so the crystal may be unstable against one.", "The hull is built from a list of measured and predicted phases of these elements, in the same method. Most of those were relaxed by a learned potential and then loosely by DFT, which in a few left the potential's cell as it was.", "A label such as O1 counts that element's sites, in the structure's order.", "Our list of phases has no other structure of this formula, so none was compared.", "The gap in r²SCAN is typically 20 to 30% too narrow, by our tests."], "structure": {"cell": {"a": 6.704, "b": 9.008, "c": 7.139, "beta": 113.96}, "sites": [["Ca", "4e", 0, 0.3359, 0.25], ["Zn", "4a", 0, 0, 0], ["As", "4e", 0, 0.6801, 0.25], ["O", "8f", 0.1165, 0.2155, 0.6241], ["O", "8f", 0.1771, 0.4369, 0.9255], ["F", "4e", 0, 0.0888, 0.25]], "relaxed_in": "r²SCAN", "before_relaxation": {"source": "a calculated one from the Open Quantum Materials Database", "space_group": "C2/c", "cell": {"a": 6.666, "b": 9.008, "c": 7.054, "beta": 113.97}, "sites": [["Ca", "4e", 0, 0.338, 0.25], ["Zn", "4a", 0, 0, 0], ["As", "4e", 0, 0.6795, 0.25], ["O", "8f", 0.1206, 0.2154, 0.6221], ["O", "8f", 0.1764, 0.4388, 0.9343], ["F", "4e", 0, 0.0935, 0.25]]}}, "values": {"formation_energy_eV_per_atom": -2.301, "energy_above_hull_meV_per_atom": 11, "cohesive_energy_eV_per_atom": 4.63, "band_gap_eV": 4.01, "gap_is_direct": false, "least_direct_gap_eV": 4.16, "density_g_per_cm3": 4.44, "volume_Å3_per_atom": 12.31, "magnetic_order": "none", "dimensions_of_bonding": 3, "is_polar": false, "nearest_neighbours_Å": {"As–O": 1.7, "Zn–F": 1.96, "Ca–F": 2.23}, "neighbours": {"Ca": "1 F at 2.23 Å and 8 O (6 at 2.40 to 2.69 and 2 at 3.14 Å)", "Zn": "2 F at 1.96 Å and 4 O (2 at 2.09 and 2 at 2.15 Å) [ZnF₂O₄ octahedron, angles 83 to 97°]", "As": "4 O at 1.70 Å [AsO₄ tetrahedron, angles 103 to 114°]", "O1": "1 As at 1.70 Å, 1 Zn at 2.15 Å and 2 Ca at 2.40 and 2.69 Å", "O2": "1 As at 1.70 Å, 1 Zn at 2.09 Å (As–O–Zn 134°) and 2 Ca at 2.44 and 3.14 Å", "F": "2 Zn at 1.96 Å (132° apart) and 1 Ca at 2.23 Å"}, "shortest_distances_of_other_pairs_Å": {"Ca–As": 3.1, "Ca–Zn": 3.43, "Zn–Zn": 3.57}, "lowest_mixture_of_other_formulas": [{"formula": "CaZn2(AsO4)2", "space_group": "P-1", "share_of_atoms": 0.812, "formation_energy_eV_per_atom": -1.866, "structure_is_by_analogy": true}, {"formula": "CaF2", "space_group": "Fm-3m", "share_of_atoms": 0.188, "formation_energy_eV_per_atom": -4.245, "structure_is_from": "the Materials Project"}], "energy_above_that_mixture_meV_per_atom": 11}, "notes_on_the_results": {"notes": ["Through its 8 O and 1 F, Ca shares edges with 4 Ca, 4 Zn and 3 As, and corners with 2 Zn and 2 As. Through its 4 O and 2 F, Zn shares edges with 4 Ca, and corners with 2 Ca, 2 Zn (Zn–F–Zn 132°) and 4 As. Through its 4 O, As shares edges with 3 Ca, and corners with 2 Ca and 4 Zn.", "The formation energy is relative to fcc Ca, hcp Zn, black As (not its usual form), O₂ molecules and F₂ molecules.", "No moments survive from a start with parallel spins.", "The band gap is indirect, from a point near k = (0.4, 0, −0.39) to Γ. The least direct gap lies at Γ. Here k is in the reciprocal axes of the conventional cell."]}, "run_times": {"relaxation_and_ground_state": ["The learned potential PET-MAD, first guess at the structure, which DFT may not use (16 atoms): 14 s on 4 vCPUs (AMD EPYC).", "r²SCAN single point (16 atoms, 48 k-points, spin-polarised): 15 s on 4 vCPUs (AMD EPYC).", "r²SCAN single point (16 atoms, 192 k-points): 15 s on 16 vCPUs (AMD EPYC).", "r²SCAN relaxation (16 atoms, 48 k-points, 5 steps): 9 s on 16 vCPUs (AMD EPYC).", "r²SCAN single point with band energies (16 atoms, 48 k-points, bands at 108 k-points): 12 s on 16 vCPUs (AMD EPYC).", "r²SCAN single point with band energies (16 atoms, 48 k-points, bands at 15 k-points): 15 s on 4 vCPUs (AMD EPYC).", "Together these used 13 vCPU-minutes."]}}